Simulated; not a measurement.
{"formula": "CaCrO4", "space_group": "I4_1/a", "property": "Bader charges", "method": {"name": "r²SCAN, with Bader's analysis of the density", "program": "our DFT code", "known_error": "In our tests on over 100 crystals, our DFT code's and VASP's mean charges of an element differed by 0.01 e in the median, and by about 0.3 e at most, in perchlorates, where our DFT code's match a calculation with all the electrons."}, "notes": ["A Bader charge is not an oxidation state: in a salt it's usually smaller, and in an alloy it also counts how the atoms share the space.", "Our own script averages the atoms' charges, and gives any maximum of the density on a bond between two like atoms of a non-metal or metalloid to those atoms.", "The remaining notes are on the crystal's structure and ground state.", "The gap in r²SCAN is typically 20 to 30% too narrow, by our tests."], "values": {"mean_charges_e": {"Ca": 1.68, "Cr": 2.22, "O": -0.97}, "mean_basin_volumes_Å3": {"Ca": 11.8, "Cr": 6.6, "O": 13.9}}, "structure": {"origin_choice": 2, "cell": {"a": 5.034, "c": 11.662}, "sites": [["Ca", "4a", 0, 0.25, 0.125], ["Cr", "4b", 0, 0.25, 0.625], ["O", "16f", 0.1232, 0.0064, 0.7025]], "relaxed_in": "r²SCAN", "starting_structure": "a calculated one from the Open Quantum Materials Database"}, "ground_state": {"method": "r²SCAN", "program": "our DFT code", "energy_above_hull_meV_per_atom": 27, "magnetic_order": "none"}, "notes_on_the_results": {"notes": ["The remaining notes are on the crystal's structure and ground state.", "The crystal lies 27 meV per atom above another structure of this formula, a measured one (COD 1010939) in space group I4_1/amd."]}, "run_times": {"this_property": ["Our DFT code, r²SCAN single point with Bader charges (12 atoms, 256 k-points): 13 s on 4 vCPUs (AMD EPYC)."]}}